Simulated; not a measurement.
{"formula": "TlHIF7", "space_group": "P-1", "property": "band gap", "method": {"name": "HSE06, without phonons or spin–orbit coupling, but for the values that name the coupling", "program": "dft", "known_error": "In our tests on ten halides of Tl or Pb, HSE06 without spin–orbit coupling missed the measured gap by 0.3 eV on average, either way."}, "notes": ["HSE06's band edges were sought on its k-mesh, at points where the ground state's bands lie at or near their edges, and where its own levels pointed to a narrower gap. So a place that symmetry doesn't fix is usually taken from those bands, and is only rough.", "The change that spin–orbit coupling makes to the gap is from HSE06 made self-consistent with it.", "Coordinates of k are in the reciprocal axes of the conventional cell."], "values": {"band_gap_eV": 5.71, "gap_type": "indirect", "valence_top_at": "near k = (−0.11, 0.04, 0.26)", "conduction_bottom_at": "near k = (−0.45, 0.45, 0.17)", "least_direct_gap_eV": 5.81, "least_direct_gap_at": "zone-boundary point k = (0, 0, 0.5)", "band_gap_with_spin_orbit_eV": 5.42, "gap_type_with_spin_orbit": "indirect, but nearly direct", "least_direct_gap_with_spin_orbit_eV": 5.45}, "structure": {"cell": {"a": 5.117, "b": 7.998, "c": 8.226, "alpha": 109.55, "beta": 104.88, "gamma": 92.29}, "sites": [["Tl", "2i", 0.1761, 0.3355, 0.2499], ["H", "2i", 0.1865, 0.7099, 0.5529], ["I", "2i", 0.3107, 0.1507, 0.745], ["F", "2i", 0.0525, 0.835, 0.5312], ["F", "2i", 0.117, 0.34, 0.8517], ["F", "2i", 0.2208, 0.0333, 0.8986], ["F", "2i", 0.2796, 0.6063, 0.5815], ["F", "2i", 0.3983, 0.9943, 0.2882], ["F", "2i", 0.4225, 0.7256, 0.0392], ["F", "2i", 0.4946, 0.3154, 0.672]], "relaxed_in": "r²SCAN", "starting_structure": "a guess, made by putting other elements into another crystal's structure, and relaxing or resizing it with learned potentials"}, "ground_state": {"method": "r²SCAN", "program": "dft", "energy_above_hull_meV_per_atom": 0, "band_gap_eV": 4.94, "band_gap_with_spin_orbit_eV": 4.65, "magnetic_order": "none"}, "run_times": {"this_property": ["HSE06 single point with band energies, 2 runs (20 atoms): 17 s (16 k-points, bands at 4 k-points) and 22 s (20 k-points, bands at 8 k-points) on 16 vCPUs (AMD EPYC).", "HSE06+SOC single point with band energies (20 atoms, 16 k-points, bands at 4 k-points): 2.1 min on 32 vCPUs (Intel Xeon).", "Together these used 79 vCPU-minutes."]}}